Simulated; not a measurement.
{"formula": "BiPaV2O8", "space_group": "I-4m2", "property": "relaxed structure and formation energy", "method": {"name": "r²SCAN", "program": "dft", "known_error": "On compounds of Pa to Cm in our tests, with or without rVV10, it missed over 50 measured formation enthalpies by 0.07 to 0.08 eV per atom and 147 volumes by 2.2% on average. Its competing phases and elements may have used any of our builds. Put on one zero, their energies agreed within 0.13 meV per atom in nine of ten, but about one magnetic run in fifty ended in another state."}, "notes": ["A learned potential took the relaxation's first steps, and DFT finished it. No distortion of lower symmetry was looked for, except any that an order of spins or orbitals brings, so the crystal may be unstable against one.", "The values with spin–orbit coupling rest on a further run, with no atom moved and the spins started along c. All the others leave it out. With Pa to Cm we haven't tested the coupling's effect on the formation energy against measurement, and it can differ much between functionals and between programs.", "The hull is built from a list of measured and predicted phases of these elements, in the same method. Most of those were relaxed by a learned potential and then loosely by DFT, which in a few left the potential's cell as it was.", "In our tests the cohesive energies of 22 transition metals missed by 0.4 eV per atom on average, and a compound carries its elements' errors in proportion.", "In our tests the cohesive energies of Th to Cm missed by up to 1 eV per atom.", "Without spin–orbit coupling, which lowers free atoms of Tl, Pb, Bi and Po, the cohesive energy is too high.", "A label such as V1 counts that element's sites, in the structure's order.", "Our list of phases has no other structure of this formula, so none was compared.", "Few compounds of Pa have been made, so a missing competing phase is likelier than usual.", "Protactinium has no stable isotope, so this crystal is radioactive.", "Without a U, r²SCAN can turn an insulating oxide or halide with moments into a metal.", "r²SCAN can give a metal moments that are too large, or that the real one lacks, and can choose the wrong order."], "caution": "Some of these results are doubtful; see the notes after them.", "structure": {"cell": {"a": 7.145, "c": 6.559}, "sites": [["Bi", "2a", 0, 0, 0], ["Pa", "2c", 0, 0.5, 0.25], ["V", "2b", 0, 0, 0.5], ["V", "2d", 0, 0.5, 0.75], ["O", "8i", 0.1982, 0, 0.6829], ["O", "8i", 0.3209, 0, 0.0775]], "relaxed_in": "r²SCAN", "before_relaxation": {"source": "a calculated one from the Alexandria database", "space_group": "I-4m2", "cell": {"a": 7.254, "c": 6.576}, "sites": [["Bi", "2a", 0, 0, 0], ["Pa", "2c", 0, 0.5, 0.25], ["V", "2b", 0, 0, 0.5], ["V", "2d", 0, 0.5, 0.75], ["O", "8i", 0.1931, 0, 0.675], ["O", "8i", 0.324, 0, 0.0531]]}}, "values": {"formation_energy_eV_per_atom": -2.663, "energy_above_hull_meV_per_atom": 82, "cohesive_energy_eV_per_atom": 6.06, "band_gap_eV": 0.0, "states_at_fermi_level_per_eV_per_atom": 0.12, "unenhanced_sommerfeld_coefficient_mJ_per_K2_per_mol_of_atoms": 0.27, "density_g_per_cm3": 6.65, "volume_Å3_per_atom": 13.95, "magnetic_order": "ferromagnetic", "kind_of_order_is_decided_in_this_method": false, "net_moment_μB_per_formula_unit": 2.0, "formation_energy_with_spin_orbit_eV_per_atom": -2.624, "band_gap_with_spin_orbit_eV": 0.0, "states_at_fermi_level_with_spin_orbit_per_eV_per_atom": 0.12, "dimensions_of_bonding": 3, "is_polar": false, "nearest_neighbours_Å": {"V–O": 1.71, "Pa–O": 2.2, "Bi–O": 2.35}, "neighbours": {"Bi": "8 O (4 at 2.35 and 4 at 2.52 Å) [distorted BiO₈ triangular dodecahedron]", "Pa": "8 O (4 at 2.20 and 4 at 2.50 Å)", "V1": "4 O at 1.86 Å [VO₄ tetrahedron, angles 99 to 115°]", "V2": "4 O at 1.71 Å [VO₄ tetrahedron, angles 97 to 116°]", "O1": "1 V at 1.86 Å, 1 Pa at 2.20 Å and 1 Bi at 2.52 Å", "O2": "1 V at 1.71 Å, 1 Bi at 2.35 Å and 1 Pa at 2.50 Å"}, "shortest_distances_of_other_pairs_Å": {"Bi–V": 3.28, "Pa–V": 3.28, "Bi–Pa": 3.93, "V–V": 3.93}, "lowest_mixture_of_other_formulas": [{"formula": "V5O9", "space_group": "P-1", "share_of_atoms": 0.333, "formation_energy_eV_per_atom": -2.67}, {"formula": "BiVO4", "space_group": "I4_1/a", "share_of_atoms": 0.286, "formation_energy_eV_per_atom": -2.116, "structure_is_from": "the Materials Project"}, {"formula": "BiPaO4", "space_group": "R-3m", "share_of_atoms": 0.214, "formation_energy_eV_per_atom": -2.845, "structure_is_from": "our own calculations"}, {"formula": "Pa2O5", "space_group": "R-3m", "share_of_atoms": 0.167, "formation_energy_eV_per_atom": -3.848, "structure_is_from": "our own calculations"}], "energy_above_that_mixture_meV_per_atom": 82}, "notes_on_the_results": {"notes": ["The states at the Fermi level are averaged over about 0.1 eV. Its bands overlap so little that this average may be what gives it most of them, so they and the Sommerfeld coefficient are only rough.", "Through its 8 O, Bi shares edges with 4 Pa and 2 V, and corners with 4 V. Through its 8 O, Pa shares edges with 4 Bi and 2 V, and corners with 4 V. Through its 4 O, V1 shares edges with 2 Bi, and corners with 4 Pa. Through its 4 O, V2 shares edges with 2 Pa, and corners with 4 Bi.", "The formation energy is relative to rhombohedral Bi, tetragonal Pa, bcc V and O₂ molecules.", "The magnetic order is undecided, since the lowest states are too close to rank with confidence.", "The gap depends on the order: in r²SCAN and on the same k-points, another state, with opposed spins and no net moment, has a gap of 0.30 eV.", "Any gap is under 0.05 eV, as the valence and conduction bands touch or nearly do.", "With spin–orbit coupling any gap is at most 0.04 eV."]}, "run_times": {"relaxation_and_ground_state": ["The learned potential PET-OMat, first guess at the structure, which DFT may not use (12 atoms): 11 s on 4 vCPUs (AMD EPYC).", "r²SCAN single point, 7 runs: from 15 s (12 atoms, 192 k-points, light settings) to 41 s (24 atoms, 30 k-points, spin-polarised) on 4 vCPUs (Intel Xeon), summing to 3.3 min.", "r²SCAN single point, 12 runs (spin-polarised): from 13 s (24 atoms, 108 k-points, light settings) to 3.1 min (48 atoms, 128 k-points) on 16 vCPUs (Intel Xeon), summing to 11 min.", "r²SCAN relaxation, 6 runs: from 16 s (12 atoms, 6×6×6 k-mesh, 7 steps) to 2.4 min (48 atoms, 36 k-points, spin-polarised, 5 steps) on 16 vCPUs, summing to 7.5 min.", "r²SCAN single point with band energies, 6 runs (12 atoms, 8×8×8 k-mesh, spin-polarised): from 10 s (bands at 23 k-points) to 53 s (bands at 429 k-points) on 16 vCPUs, summing to 2.6 min.", "r²SCAN single point with density of states (12 atoms, 5×5×5 k-mesh, 10×10×10 k-mesh for the density of states, spin-polarised): 19 s on 16 vCPUs (Intel Xeon).", "r²SCAN+SOC single point with density of states (12 atoms, 5×5×5 k-mesh, 10×10×10 k-mesh for the density of states): 3.0 min on 16 vCPUs (Intel Xeon).", "r²SCAN+SOC single point with band energies (12 atoms, 5×5×5 k-mesh, bands at 12 k-points): 23 s on 16 vCPUs (Intel Xeon).", "Together these used 6.8 vCPU-hours."]}}